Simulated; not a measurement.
{"material": "amorphous Si₆₂Mg₃₈ oxynitride with 55% N", "nominal_atomic_percent": {"Mg": 16.74, "N": 30.78, "O": 25.18, "Si": 27.31}, "how_its_cells_were_made": "The learned potential PET-MAD-S 1.6 cooled 6 melts of about 101 atoms (starting temperature 3500 to 4100 K) at 76 to 90 K/ps, with its pressure corrected to DFT's, to 45% of their starting temperature, and then to 300 K in a few ps. VASP, in r²SCAN+rVV10 without spin, then relaxed each glass's atoms and volume at 0 K. Springs kept the hot anions from pairing. So fast a quench leaves more disorder than a real glass has, and the composition may really crystallise or unmix.", "cell": "Number 5 of 6. One cell's values scatter about the glass's.", "atoms_in_the_cell": {"Mg": 16, "N": 30, "O": 25, "Si": 27}, "structure": {"method": "A learned potential's quench, last relaxed in r²SCAN+rVV10 by our DFT code.", "cubic_cell_side_angstrom": 10.475, "positions_angstrom": {"Mg": [[3.96, 10.42, 5.44], [1.07, 7.89, 10.08], [7.07, 10.47, 4.74], [9.02, 2.05, 6.66], [0.32, 4.92, 9.5], [8.92, 10.0, 0.92], [0.09, 0.8, 9.21], [7.07, 2.36, 1.99], [2.47, 2.83, 4.92], [3.5, 9.9, 8.96], [0.21, 7.84, 2.63], [6.56, 8.31, 1.09], [2.3, 2.81, 9.47], [5.85, 9.54, 7.25], [4.61, 5.43, 5.82], [6.33, 6.92, 8.79]], "N": [[5.67, 1.1, 6.16], [10.27, 1.0, 0.89], [7.09, 0.66, 0.6], [2.96, 7.62, 9.73], [9.25, 4.58, 8.19], [9.85, 5.82, 3.21], [5.93, 3.94, 1.37], [7.53, 8.35, 7.39], [1.42, 1.09, 5.03], [2.9, 9.27, 4.17], [0.5, 4.73, 5.78], [8.78, 10.38, 9.08], [5.44, 6.67, 0.33], [0.38, 9.37, 6.29], [5.35, 0.56, 8.88], [7.92, 7.8, 9.91], [9.59, 6.81, 6.32], [4.49, 5.87, 7.9], [5.74, 3.87, 5.22], [2.15, 0.75, 2.36], [6.89, 6.53, 5.24], [4.04, 1.77, 4.1], [6.57, 4.74, 9.29], [4.81, 9.3, 0.42], [7.37, 2.24, 8.12], [8.05, 5.62, 1.08], [4.52, 1.59, 1.05], [1.64, 6.87, 3.99], [8.67, 2.69, 10.1], [1.85, 6.82, 7.25]], "O": [[3.21, 3.34, 2.09], [3.34, 7.51, 2.01], [8.54, 8.71, 4.83], [8.89, 0.64, 5.32], [4.28, 8.47, 7.65], [0.76, 3.39, 0.13], [4.76, 3.1, 7.86], [6.7, 1.64, 3.75], [2.0, 0.67, 9.96], [0.16, 9.7, 3.61], [7.51, 4.46, 3.39], [10.4, 6.48, 0.17], [8.99, 8.2, 1.69], [10.26, 8.22, 8.52], [9.28, 3.32, 2.1], [4.37, 6.95, 4.41], [5.75, 9.07, 5.28], [1.74, 4.29, 8.24], [6.36, 8.16, 2.95], [8.37, 4.25, 5.79], [0.33, 1.47, 7.45], [3.9, 3.96, 10.03], [2.71, 0.17, 7.24], [0.97, 9.15, 1.02], [2.98, 4.46, 5.85]], "Si": [[9.95, 2.64, 0.76], [9.5, 5.09, 6.63], [8.08, 7.59, 5.98], [3.54, 1.71, 2.48], [0.52, 5.77, 4.36], [0.41, 7.8, 7.01], [8.59, 8.75, 8.68], [7.96, 3.73, 8.91], [1.73, 10.41, 3.82], [1.86, 5.07, 6.84], [5.72, 1.77, 7.72], [5.42, 0.36, 0.17], [4.46, 3.34, 1.0], [5.85, 7.71, 4.36], [3.05, 7.69, 3.62], [1.27, 0.44, 6.56], [5.55, 2.24, 4.78], [4.91, 4.47, 8.74], [7.82, 1.22, 9.58], [1.32, 0.27, 0.98], [7.08, 4.77, 4.89], [6.41, 5.3, 0.57], [8.75, 4.86, 2.46], [3.4, 7.18, 8.15], [4.1, 7.74, 0.55], [9.78, 9.8, 5.04], [8.89, 7.0, 0.56]]}}, "density": {"method": "The volume that VASP's r²SCAN+rVV10 gave after the learned potential's quench.", "known_error": "It was 4% from the measured density (root mean square) in 45 oxide glasses and dense films.", "g_per_cm3": 2.84}, "thermal_conductivity": {"method": "Calculated by the harmonic theory of Allen and Feldman, in r²SCAN+rVV10 without spin, by our plane-wave PAW DFT code. That relaxed the cell's atoms again at its volume, to 0.003 eV/Å, and found its force constants by perturbation theory, at 500 eV and Γ. They were interpolated to 4×4×4 wavevectors, with the long-ranged forces of the Born charges. A mode's diffusivity sums its couplings to the others by the heat flux, and we gave that sum's delta function a Gaussian's standard deviation of 1.6 meV, which is four spacings of the lower half of the modes. The modes have Bose–Einstein statistics, and the structure is frozen at every temperature. Anharmonicity, the long free paths of sound waves, any electrons' heat and a film's interfaces are left out.", "known_error": "It usually reads low, and it failed its check on films. For about 55 bulk oxide glasses at room temperature, it gave a median 0.8 of the measured value, and 0.65 to 1.1 for eight in ten. About a quarter of those were measured as diffusivities, which we multiplied by our own heat capacities. For 19 oxide and nitride films the median was 0.8 too, but that range was 0.5 to 1.6, and it predicted the changes between one laboratory's films no better than assuming none. In–Zn and In–Ga–Zn oxides read 0.45 to 0.75, and no oxide of Hf or Zr could be checked. Other temperatures are nearly unchecked, and the cold values can be much lower still, as Si₃N₄'s was at 100 K.", "at_300_k_w_per_m_k": 1.23, "along_x_y_and_z_at_300_k_w_per_m_k": [1.26, 1.24, 1.18], "by_temperature_w_per_m_k": {"100 K": 0.508, "150 K": 0.781, "200 K": 0.979, "250 K": 1.12, "300 K": 1.23, "400 K": 1.36, "500 K": 1.44, "600 K": 1.49}}, "dielectric_response": {"method": "Perturbation theory in r²SCAN+rVV10 by our DFT code, on a shifted 2×2×2 mesh, with the ions' part from the harmonic modes at Γ. One soft mode can dominate that part in a cell.", "known_error": "These weren't themselves checked against measurements. In 356 oxide cells both constants were a median 2% above those of a method in VASP, whose static constant erred by about 25% against measured oxides. That one was 1.6 to 1.8 times too high for five of nine films with much La or Zr, and only 0.4 to 0.6 of the four highest measured constants, those of Nb₂O₅, SrTa₂O₆, LaLuO₃ and a bismuth borate.", "electronic_dielectric_constant": 3.3, "static_dielectric_constant": 8.82, "mean_born_charges_e": {"Mg": 2.06, "N": -2.31, "O": -1.91, "Si": 3.11}}, "run_times": ["r²SCAN+rVV10 relaxation, perturbation theory with a field and Allen–Feldman sums in our DFT code (98 atoms): 386 s on 16 vCPUs (AMD EPYC)."]}